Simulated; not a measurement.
{"series": "dissociative adsorption, as the strain changes (reaction: B₂H₆(g) → BH₃* + BH₃(g); crystal: Si₀.₇₅Ge₀.₂₅; face: (001)-2×1; cover of the other sites: H; at the two atoms of one dimer (bare Si and bare Si))", "what_changes": "the strain", "about": "These values are gathered from the members' own records, and the series may have further members that aren't given here. A pair of members is compared in the methods that have both. The methods disagree on it if two put it in opposite orders, each by more than any stated margin, and it's otherwise too close to tell if one is within that margin. Signs are counted likewise. A percentage is null where the mean size is within the margin. Agreement between methods doesn't show that they're right.", "quantities": [{"quantity": "the adsorption energy, in eV", "methods_and_checks": [{"for": ["that of growth on Si"], "about": "Plane-wave PAW DFT on slabs in the DFT code, with no zero-point terms. A learned potential proposed the structures, r²SCAN+rVV10 converged them, and any other method is a single point on those. This sort of step missed our check against measurements. Against 3 measured activation energies of hydrides' and HCl's sticking on Si(001) and Ge(001), with zero-point terms added and the lowest of our mechanisms for each, r²SCAN+rVV10 was off by 0.33 eV on average (98% of their mean size), and too low in each. On the same structures the error was 0.26 eV (77%) in HSE06-D3(BJ), 0.21 eV (62%) in rev-vdW-DF2, 0.19 eV (57%) in RPBE. An apparent activation energy of sticking is only a rough measure of the saddle's energy from the gas. RPBE has no dispersion term, so can put a state that dispersion binds, as it does a large adsorbed molecule, far too high. The methods' agreement is therefore also counted without it."}, {"for": ["none"], "about": "Plane-wave PAW DFT on slabs in the DFT code, with no zero-point terms. A learned potential proposed the structures, r²SCAN+rVV10 converged them, and any other method is a single point on those. This sort of step missed our check against measurements. Against 3 measured activation energies of hydrides' and HCl's sticking on Si(001) and Ge(001), with zero-point terms added and the lowest of our mechanisms for each, r²SCAN+rVV10 was off by 0.33 eV on average (98% of their mean size), and too low in each. On the same structures the error was 0.26 eV (77%) in HSE06-D3(BJ), 0.21 eV (62%) in rev-vdW-DF2, 0.19 eV (57%) in RPBE. An apparent activation energy of sticking is only a rough measure of the saddle's energy from the gas. RPBE has no dispersion term, so can put a state that dispersion binds, as it does a large adsorbed molecule, far too high. The methods' agreement is therefore also counted without it. A value “on a cluster” is a hybrid's on the slab, corrected to the named method on a cluster that is cut from it, and so isn't independent of that hybrid's."}], "members": [{"member": "that of growth on Si", "r²SCAN+rVV10": -0.27, "HSE06-D3(BJ)": -0.37, "rev-vdW-DF2": -0.29, "RPBE": 0.24, "ωB97M-V": -0.36}, {"member": "none", "r²SCAN+rVV10": -0.27, "CCSD(T) on a cluster": -0.18, "HSE06-D3(BJ)": -0.35, "rev-vdW-DF2": -0.27, "RPBE": 0.1, "ωB97M-V on a cluster": -0.31}], "agreement": {"margin": 0.03, "all methods but RPBE and CCSD(T) on a cluster and ωB97M-V on a cluster": {"on_each_member's_sign": {"agree": 2, "disagree": 0}, "on_each_pair's_order": {"agree": 0, "disagree": 0, "too_close_to_tell": 1}}, "all methods": {"on_each_member's_sign": {"agree": 0, "disagree": 2}, "on_each_pair's_order": {"agree": 0, "disagree": 0, "too_close_to_tell": 1}}, "HSE06-D3(BJ) against r²SCAN+rVV10": {"on_each_member's_sign": {"agree": 2, "disagree": 0}, "on_each_pair's_order": {"agree": 0, "disagree": 0, "too_close_to_tell": 1}, "mean_difference": -0.09, "mean_absolute_difference_as_percent_of_the_mean_size": 33.3, "mean_absolute_difference_in_changes_between_members_as_percent_of_their_mean_size": null}, "rev-vdW-DF2 against r²SCAN+rVV10": {"on_each_member's_sign": {"agree": 2, "disagree": 0}, "on_each_pair's_order": {"agree": 0, "disagree": 0, "too_close_to_tell": 1}, "mean_difference": -0.01, "mean_absolute_difference_as_percent_of_the_mean_size": 3.7, "mean_absolute_difference_in_changes_between_members_as_percent_of_their_mean_size": null}, "RPBE against r²SCAN+rVV10": {"on_each_member's_sign": {"agree": 0, "disagree": 2}, "on_each_pair's_order": {"agree": 0, "disagree": 0, "too_close_to_tell": 1}, "mean_difference": 0.44, "mean_absolute_difference_as_percent_of_the_mean_size": 163.0, "mean_absolute_difference_in_changes_between_members_as_percent_of_their_mean_size": null}}}, {"quantity": "the reaction energy, in eV", "methods_and_checks": [{"for": ["that of growth on Si"], "about": "Plane-wave PAW DFT on slabs in the DFT code, with no zero-point terms. A learned potential proposed the structures, r²SCAN+rVV10 converged them, and any other method is a single point on those. This sort of step missed our check against measurements. Against 3 measured activation energies of hydrides' and HCl's sticking on Si(001) and Ge(001), with zero-point terms added and the lowest of our mechanisms for each, r²SCAN+rVV10 was off by 0.33 eV on average (98% of their mean size), and too low in each. On the same structures the error was 0.26 eV (77%) in HSE06-D3(BJ), 0.21 eV (62%) in rev-vdW-DF2, 0.19 eV (57%) in RPBE. An apparent activation energy of sticking is only a rough measure of the saddle's energy from the gas. RPBE has no dispersion term, so can put a state that dispersion binds, as it does a large adsorbed molecule, far too high. The methods' agreement is therefore also counted without it."}, {"for": ["none"], "about": "Plane-wave PAW DFT on slabs in the DFT code, with no zero-point terms. A learned potential proposed the structures, r²SCAN+rVV10 converged them, and any other method is a single point on those. This sort of step missed our check against measurements. Against 3 measured activation energies of hydrides' and HCl's sticking on Si(001) and Ge(001), with zero-point terms added and the lowest of our mechanisms for each, r²SCAN+rVV10 was off by 0.33 eV on average (98% of their mean size), and too low in each. On the same structures the error was 0.26 eV (77%) in HSE06-D3(BJ), 0.21 eV (62%) in rev-vdW-DF2, 0.19 eV (57%) in RPBE. An apparent activation energy of sticking is only a rough measure of the saddle's energy from the gas. RPBE has no dispersion term, so can put a state that dispersion binds, as it does a large adsorbed molecule, far too high. The methods' agreement is therefore also counted without it. A value “on a cluster” is a hybrid's on the slab, corrected to the named method on a cluster that is cut from it, and so isn't independent of that hybrid's."}], "members": [{"member": "that of growth on Si", "r²SCAN+rVV10": -0.12, "HSE06-D3(BJ)": -0.06, "rev-vdW-DF2": 0.02, "RPBE": 0.22, "ωB97M-V": -0.24}, {"member": "none", "r²SCAN+rVV10": -0.14, "CCSD(T) on a cluster": -0.13, "HSE06-D3(BJ)": -0.09, "rev-vdW-DF2": 0.0, "RPBE": 0.19, "ωB97M-V on a cluster": -0.21}], "agreement": {"margin": 0.03, "all methods but RPBE and CCSD(T) on a cluster and ωB97M-V on a cluster": {"on_each_member's_sign": {"agree": 0, "disagree": 0, "too_close_to_tell": 2}, "on_each_pair's_order": {"agree": 0, "disagree": 0, "too_close_to_tell": 1}}, "all methods": {"on_each_member's_sign": {"agree": 0, "disagree": 2}, "on_each_pair's_order": {"agree": 0, "disagree": 0, "too_close_to_tell": 1}}, "HSE06-D3(BJ) against r²SCAN+rVV10": {"on_each_member's_sign": {"agree": 2, "disagree": 0}, "on_each_pair's_order": {"agree": 0, "disagree": 0, "too_close_to_tell": 1}, "mean_difference": 0.055, "mean_absolute_difference_as_percent_of_the_mean_size": 42.3, "mean_absolute_difference_in_changes_between_members_as_percent_of_their_mean_size": null}, "rev-vdW-DF2 against r²SCAN+rVV10": {"on_each_member's_sign": {"agree": 0, "disagree": 0, "too_close_to_tell": 2}, "on_each_pair's_order": {"agree": 0, "disagree": 0, "too_close_to_tell": 1}, "mean_difference": 0.14, "mean_absolute_difference_as_percent_of_the_mean_size": 107.7, "mean_absolute_difference_in_changes_between_members_as_percent_of_their_mean_size": null}, "RPBE against r²SCAN+rVV10": {"on_each_member's_sign": {"agree": 0, "disagree": 2}, "on_each_pair's_order": {"agree": 0, "disagree": 0, "too_close_to_tell": 1}, "mean_difference": 0.335, "mean_absolute_difference_as_percent_of_the_mean_size": 257.7, "mean_absolute_difference_in_changes_between_members_as_percent_of_their_mean_size": null}}}]}